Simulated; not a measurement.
{"material": "amorphous SiO₂/largely crystalline HfO₂ with an oxide layer of Ba", "family": "dipole layers between amorphous silica and largely crystalline hafnia", "design": {"dopant": "Ba", "codopant": null, "share": 50}, "added_cations_1e14_per_cm2": {"Ba": 7.26}, "method": "Learned potentials made this structure. NEP89 quenched the two films, and PET-MAD relaxed them, and then, with every mass set to 25 u, melted the middle of the stack at 5000 K, held it at 3200 K for 4.5 ps, cooled it to 1400 K in 9 ps and then to 100 K, and relaxed it. r²SCAN at 500 eV (PAW, Γ point, dipole correction) then relaxed it for up to 12 steps, towards 0.12 eV/Å. Atoms tagged 0 stayed where the potentials put them, and those tagged 2 moved as one body. The undoped stacks' and crystalline oxides' values were calculated beforehand in the DFT code, with the same PAW files. A threshold shift is the vacuum step of a blank, which is the same stack with a layer of HfO₂, less this stack's.", "check_against_measurements": "This method missed its check: for six elements, differences between mean shifts were 0.32 V off, where 0.25 was allowed and predicting no change gives 0.44. That supports a large change's direction, and not its size. The other quantities are unchecked. No measured shift was compared for Ba.", "limits": "There is no silicon channel, gate metal or fixed charge, and the layer was put at the interface by hand. The potentials have no explicit long-range electrostatics. PET-MAD's energies favour large dipoles more than r²SCAN's do, so it probably exaggerates differences between layers. The slab's free faces can set its gap. The melt's height is fixed by an assumed volume for each oxide, which the added thickness mostly repeats.", "note": "This is one small glass. Its step scatters from glass to glass by 0.6 to 1.2 V, depending on the layer, so only the mean of many is a prediction. A state's shares are as the DFT code divides it among the atoms, and another division would give other shares.", "zero_of_the_shifts": "The blank only adds HfO₂ to HfO₂, which should shift nothing, yet its vacuum step lies 0.26 ± 0.05 V from that of the stack with no layer, for an unknown cause. So the zero of these shifts is unsure by about that much, and those from the blank were mostly more negative than the measured ones.", "threshold_shift_of_all_cells_V": {"mean": -1.329, "standard_error": 0.079, "cells": 126, "mean_from_the_stack_with_no_layer": -1.066}, "r2SCAN": {"vacuum_step_hafnia_less_silica_eV": -0.187, "slab_gap_eV": 3.747, "highest_filled_state_shares": {"O": 0.92, "Si": 0.0, "Hf": 0.03, "Ba": 0.05}, "lowest_empty_state_shares": {"O": 0.64, "Si": 0.1, "Hf": 0.01, "Ba": 0.25}, "threshold_shift_V": -0.781, "largest_force_left_eV_per_angstrom": 0.078, "dopants": {"Ba": {"effective_coordination_number": 5.0, "oxygen_bond_angstrom": 2.701, "share_of_its_oxygens_on_Si": 0.57, "share_of_its_oxygens_on_Hf": 0.5}}, "Si_O_Si_bridges": 42, "oxygens_on_one_Si": 12, "O_O_bonds": 0}, "structure_from_the_learned_potentials": {"cell_angstrom": [10.5, 10.5, 30.0], "elements": "O O O Si O O Si O O Si Si Si O O Si Si O Si O Si O Si Si Si O O Si O Si O O O Si Si O O Si O O Si O O Si O O O O O O O O O O Si O Si Si O O Si O O O O O O O O Si O O O O Hf Hf O O O O O O O O Hf Hf O O Hf O O O Hf O O O O Hf Hf O O O O Hf O Hf O O O Hf O Hf Hf O O O O O Hf Hf Hf O O O Hf Hf O O Hf O Hf O O O Hf O Hf O O O O Hf O Hf O Ba O Ba Ba Ba O O Ba O Ba Ba O O O O Ba", "tags": "0110111100111100010000100000110111010111101111010000110011100111100010102121122122212112121111111122221112222122121112211221221112222211211222111111111111111111", "positions_angstrom": [[9.99, 1.163, 5.458], [6.917, 1.277, 10.889], [4.171, 7.574, 13.41], [6.334, 0.602, 7.248], [10.143, 8.439, 9.464], [8.478, 5.154, 12.674], [9.441, 4.943, 14.039], [10.371, 10.003, 11.671], [8.33, 4.993, 7.951], [7.31, 4.896, 9.215], [0.223, 1.164, 8.998], [4.405, 8.456, 10.042], [7.962, 9.334, 10.737], [9.143, 1.114, 9.563], [10.016, 8.405, 7.839], [2.273, 7.023, 7.068], [2.165, 5.665, 6.17], [7.985, 6.423, 11.823], [5.89, 4.426, 8.534], [10.462, 2.546, 6.247], [2.137, 4.033, 8.24], [7.879, 7.685, 6.025], [3.776, 3.923, 11.865], [8.198, 4.75, 6.334], [9.816, 9.944, 7.338], [5.176, 10.099, 6.696], [4.969, 8.501, 6.918], [7.59, 0.715, 6.23], [8.301, 2.107, 10.581], [7.459, 6.079, 10.292], [8.616, 7.689, 7.462], [4.259, 2.41, 11.96], [1.397, 3.077, 13.605], [9.481, 8.867, 10.864], [2.608, 6.528, 8.593], [7.877, 3.556, 10.047], [9.007, 10.452, 6.013], [2.001, 2.812, 15.043], [3.473, 4.433, 10.338], [6.852, 10.319, 10.188], [1.134, 1.511, 13.01], [3.49, 7.952, 6.474], [5.051, 6.72, 12.394], [9.258, 7.497, 11.744], [1.371, 0.163, 8.639], [9.204, 1.962, 11.938], [8.546, 9.016, 5.261], [10.462, 3.759, 13.583], [6.987, 0.029, 8.613], [0.841, 7.789, 7.117], [8.214, 6.169, 5.491], [1.482, 3.083, 5.887], [4.717, 7.074, 10.835], [4.805, 0.841, 16.659], [6.249, 7.796, 6.18], [5.566, 3.624, 7.135], [2.248, 5.151, 9.46], [6.668, 7.009, 12.591], [0.864, 1.778, 10.464], [2.477, 4.132, 6.655], [10.492, 2.224, 7.83], [2.37, 4.052, 12.724], [5.44, 9.688, 10.618], [3.047, 9.127, 10.473], [4.802, 5.07, 12.532], [5.664, 2.043, 7.448], [4.088, 3.887, 6.507], [4.992, 8.235, 8.507], [0.12, 1.159, 11.78], [6.736, 4.058, 6.087], [1.061, 5.488, 10.423], [9.41, 3.754, 5.904], [3.55, 0.415, 22.725], [8.889, 0.444, 20.543], [2.137, 5.672, 23.21], [2.319, 0.386, 19.124], [2.406, 9.084, 21.068], [8.758, 2.173, 24.69], [8.76, 9.169, 24.691], [7.542, 9.168, 21.066], [1.022, 0.422, 22.925], [6.273, 3.923, 22.925], [0.7, 9.173, 24.737], [6.344, 9.308, 19.228], [10.054, 0.421, 24.317], [2.504, 5.691, 21.058], [3.7, 1.991, 17.081], [2.138, 9.172, 23.21], [0.741, 2.542, 17.487], [8.759, 5.673, 24.692], [3.77, 4.896, 16.046], [8.706, 3.777, 20.615], [7.595, 2.153, 21.133], [10.074, 9.217, 20.777], [7.737, 7.624, 18.926], [6.099, 1.583, 16.004], [3.816, 7.482, 20.543], [3.668, 0.498, 20.61], [8.802, 7.416, 22.732], [3.508, 9.169, 24.683], [8.802, 0.417, 22.734], [0.7, 2.173, 24.738], [1.032, 9.156, 19.304], [1.372, 5.428, 17.314], [6.542, 5.87, 18.902], [6.274, 0.424, 22.924], [3.549, 3.919, 22.727], [1.021, 3.922, 22.922], [4.802, 7.422, 24.312], [5.188, 7.553, 18.983], [7.39, 9.173, 23.218], [2.136, 2.173, 23.209], [10.021, 2.125, 20.801], [5.948, 2.172, 24.738], [5.014, 5.368, 20.224], [7.7, 4.134, 18.893], [2.334, 2.178, 21.114], [4.801, 0.421, 24.31], [10.054, 3.921, 24.316], [1.367, 5.627, 19.284], [4.809, 2.093, 20.331], [1.023, 7.421, 22.924], [6.275, 7.423, 22.927], [3.867, 3.781, 20.638], [4.802, 3.921, 24.311], [5.948, 5.671, 24.739], [0.783, 8.793, 17.384], [2.502, 3.687, 16.849], [6.251, 5.872, 17.031], [7.388, 2.173, 23.217], [3.507, 2.17, 24.68], [3.509, 5.673, 24.682], [0.702, 5.671, 24.736], [10.054, 7.421, 24.316], [4.904, 9.392, 20.65], [8.867, 7.576, 20.64], [3.551, 7.417, 22.725], [7.893, 5.728, 21.026], [2.517, 7.462, 19.057], [8.799, 3.92, 22.734], [7.389, 5.672, 23.219], [5.948, 9.174, 24.738], [0.995, 2.14, 19.429], [10.429, 7.041, 19.495], [1.535, 0.403, 16.256], [7.676, 0.292, 18.956], [3.362, 1.212, 9.545], [9.653, 6.788, 16.765], [5.92, 4.18, 15.072], [10.346, 0.453, 18.999], [2.635, 3.819, 19.033], [8.344, 2.272, 17.212], [5.172, 10.304, 17.908], [1.484, 6.889, 12.367], [4.506, 0.004, 13.152], [8.566, 4.456, 15.296], [0.008, 4.229, 19.729], [10.27, 6.3, 14.295], [4.019, 10.357, 15.57], [3.842, 7.32, 16.641]]}, "structure_after_r2SCAN": {"cell_angstrom": [10.5, 10.5, 30.0], "elements": "O O O Si O O Si O O Si Si Si O O Si Si O Si O Si O Si Si Si O O Si O Si O O O Si Si O O Si O O Si O O Si O O O O O O O O O O Si O Si Si O O Si O O O O O O O O Si O O O O Hf Hf O O O O O O O O Hf Hf O O Hf O O O Hf O O O O Hf Hf O O O O Hf O Hf O O O Hf O Hf Hf O O O O O Hf Hf Hf O O O Hf Hf O O Hf O Hf O O O Hf O Hf O O O O Hf O Hf O Ba O Ba Ba Ba O O Ba O Ba Ba O O O O Ba", "tags": "0110111100111100010000100000110111010111101111010000110011100111100010102121122122212112121111111122221112222122121112211221221112222211211222111111111111111111", "positions_angstrom": [[9.99, 1.163, 5.458], [6.892, 1.269, 10.895], [4.231, 7.627, 13.432], [6.334, 0.602, 7.248], [10.111, 8.462, 9.462], [8.504, 5.175, 12.653], [9.525, 5.018, 13.982], [10.34, 10.036, 11.676], [8.33, 4.993, 7.951], [7.31, 4.896, 9.215], [0.202, 1.2, 9.026], [4.381, 8.448, 10.027], [7.925, 9.35, 10.759], [9.116, 1.142, 9.563], [10.016, 8.405, 7.839], [2.273, 7.023, 7.068], [2.165, 5.665, 6.17], [8.009, 6.442, 11.805], [5.89, 4.426, 8.534], [10.462, 2.546, 6.247], [2.137, 4.033, 8.24], [7.879, 7.685, 6.025], [3.833, 3.986, 11.824], [8.198, 4.75, 6.334], [9.816, 9.944, 7.338], [5.176, 10.099, 6.696], [4.969, 8.501, 6.918], [7.59, 0.715, 6.23], [8.274, 2.112, 10.591], [7.472, 6.087, 10.281], [8.616, 7.689, 7.462], [4.372, 2.493, 11.94], [1.441, 3.137, 13.522], [9.457, 8.892, 10.863], [2.608, 6.528, 8.593], [7.853, 3.557, 10.059], [9.007, 10.452, 6.013], [2.13, 2.945, 14.924], [3.521, 4.496, 10.302], [6.808, 10.313, 10.18], [1.115, 1.549, 13.01], [3.49, 7.952, 6.474], [5.09, 6.778, 12.408], [9.264, 7.523, 11.735], [1.328, 0.169, 8.7], [9.146, 1.946, 11.968], [8.546, 9.016, 5.261], [10.491, 3.787, 13.528], [6.987, 0.029, 8.613], [0.841, 7.789, 7.117], [8.214, 6.169, 5.491], [1.482, 3.083, 5.887], [4.748, 7.107, 10.846], [4.973, 1.017, 16.484], [6.249, 7.796, 6.18], [5.566, 3.624, 7.135], [2.251, 5.151, 9.452], [6.711, 7.047, 12.588], [0.811, 1.833, 10.483], [2.477, 4.132, 6.655], [10.492, 2.224, 7.83], [2.38, 4.08, 12.588], [5.375, 9.723, 10.6], [2.971, 9.046, 10.347], [4.835, 5.128, 12.51], [5.664, 2.043, 7.448], [4.088, 3.887, 6.507], [4.992, 8.235, 8.507], [0.092, 1.19, 11.8], [6.736, 4.058, 6.087], [1.049, 5.474, 10.398], [9.41, 3.754, 5.904], [3.755, 0.654, 22.542], [9.085, 0.678, 20.362], [2.342, 5.911, 23.027], [2.523, 0.608, 18.904], [2.593, 9.329, 20.876], [8.963, 2.412, 24.507], [8.965, 9.408, 24.508], [7.732, 9.396, 20.878], [1.227, 0.662, 22.742], [6.478, 4.163, 22.742], [0.905, 9.412, 24.554], [6.549, 9.522, 19.07], [10.259, 0.661, 24.134], [2.721, 5.931, 20.871], [4.012, 2.292, 16.857], [2.343, 9.411, 23.028], [0.923, 2.777, 17.314], [8.964, 5.913, 24.509], [3.854, 5.124, 15.761], [8.912, 4.016, 20.438], [7.8, 2.396, 20.933], [10.262, 9.448, 20.585], [7.943, 7.84, 18.729], [6.254, 1.576, 15.606], [3.992, 7.747, 20.372], [3.856, 0.738, 20.419], [9.006, 7.656, 22.55], [3.713, 9.409, 24.5], [9.007, 0.657, 22.551], [0.904, 2.412, 24.555], [1.213, 9.381, 19.126], [1.554, 5.656, 17.149], [6.733, 6.081, 18.743], [6.479, 0.664, 22.742], [3.754, 4.158, 22.544], [1.226, 4.161, 22.739], [5.006, 7.661, 24.129], [5.393, 7.776, 18.856], [7.595, 9.412, 23.035], [2.341, 2.412, 23.027], [10.217, 2.357, 20.613], [6.152, 2.412, 24.556], [5.23, 5.54, 20.024], [7.942, 4.378, 18.688], [2.527, 2.409, 20.922], [5.006, 0.66, 24.128], [10.259, 4.161, 24.133], [1.577, 5.856, 19.114], [4.998, 2.322, 20.145], [1.228, 7.66, 22.741], [6.48, 7.663, 22.744], [4.06, 4.003, 20.462], [5.006, 4.161, 24.128], [6.153, 5.911, 24.556], [0.906, 8.988, 17.215], [2.669, 3.915, 16.673], [6.348, 6.059, 16.885], [7.593, 2.412, 23.034], [3.712, 2.409, 24.498], [3.713, 5.912, 24.499], [0.906, 5.91, 24.554], [10.259, 7.66, 24.133], [5.096, 9.648, 20.472], [9.058, 7.804, 20.46], [3.756, 7.657, 22.543], [8.075, 5.966, 20.838], [2.708, 7.703, 18.874], [9.004, 4.16, 22.551], [7.594, 5.912, 23.036], [6.153, 9.414, 24.555], [1.191, 2.381, 19.257], [10.631, 7.25, 19.352], [1.667, 0.589, 16.092], [7.895, 0.488, 18.763], [3.334, 1.11, 9.688], [9.804, 6.949, 16.654], [6.033, 4.332, 15.02], [10.545, 0.694, 18.811], [2.843, 4.047, 18.832], [8.581, 2.444, 17.063], [5.4, 10.558, 17.746], [1.6, 6.955, 12.29], [5.233, 0.411, 13.33], [8.685, 4.582, 15.275], [0.228, 4.459, 19.572], [10.377, 6.367, 14.166], [4.114, 10.509, 15.485], [4.007, 7.533, 16.444]]}, "run_times": ["melt and quench of 2 cells with the learned potential PET-MAD, 64 runs (160 atoms): 2,282 to 7,462 s each on 4 vCPUs (AMD EPYC, Intel Xeon).", "r²SCAN relaxation, 126 runs (160 atoms): 100 to 864 s each on 16 vCPUs (AMD EPYC, Intel Xeon).", "HSE06 single point, 4 runs (160 atoms): 441 to 710 s each on 16 vCPUs (AMD EPYC, Intel Xeon)."]}